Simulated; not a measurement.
{"formula": "Rb2Np3HfO12", "space_group": "R-3m", "property": "magnetic ground state among collinear orders", "method": {"name": "r²SCAN+U (U = 1 eV on Np)", "program": "dft", "known_error": "Our tests don't give its error for the magnetic order of a compound of Np or Pu, and it can choose the wrong order, or give one to a crystal that really has none."}, "notes": ["The moments are spins alone, and a site's is that within a sphere whose radius is about 0.4 of its atom's shortest bond.", "A label such as O1 counts that element's sites, in the structure's order.", "The values with spin–orbit coupling rest on a further run, with no atom moved and the spins started along c. All the others leave it out. A small change in an actinide's spin doesn't show that the coupling matters little.", "The moments on neptunium are the spins alone, without the orbital moment, which opposes the spin and is usually as large or larger. The real moments on neptunium, and their order, may be quite different, or they may vanish.", "With spin–orbit coupling a gap in r²SCAN+U is usually too narrow, so it needn't be nearer the real one than the gap without."], "caution": "Some of these results are doubtful; see the notes after them.", "structure": {"cell": {"a": 7.834, "c": 18.335}, "sites": [["Rb", "6c", 0, 0, 0.3728], ["Np", "9d", 0.5, 0, 0.5], ["Hf", "3a", 0, 0, 0], ["O", "18h", 0.1269, 0.8731, 0.9373], ["O", "18h", 0.1283, 0.8717, 0.1906]], "relaxed_in": "r²SCAN+U (U = 1 eV on Np)", "starting_structure": "a calculated one from the Alexandria database"}, "values": {"magnetic_order": "antiferromagnetic", "kind_of_order_is_decided_in_this_method": false, "net_moment_μB_per_formula_unit": 0.0, "site_moments_μB": {"Np": [1.01, -1.01], "O1": [0.05, -0.05], "O2": [0.07, -0.07, 0.0]}, "with_spin_orbit": {"sizes_of_spin_moments_μB": {"Np": 0.95}}, "without_it_on_the_same_k_points": {"sizes_of_spin_moments_μB": {"Np": 1.01}}, "list_of_orders": [{"order": "the ground state's order (spins opposed in 2/3 of the Np–Np pairs at 3.92 Å, 1/3 at 6.52 Å and 2/3 at 6.78 Å)", "energy_meV_per_magnetic_atom": -8.0}, {"order": "spins opposed in 2/3 of the Np–Np pairs at 3.92 Å, 1/3 at 6.52 Å and 1/3 at 6.78 Å", "energy_meV_per_magnetic_atom": -7.6}, {"order": "spins opposed in 2/3 of the Np–Np pairs at 3.92 Å, 2/3 at 6.52 Å and 2/3 at 6.78 Å", "energy_meV_per_magnetic_atom": -7.6}, {"order": "spins opposed in 2/3 of the Np–Np pairs at 3.92 Å, 2/3 at 6.52 Å and 1/3 at 6.78 Å", "energy_meV_per_magnetic_atom": -7.6}, {"order": "parallel spins", "energy_meV_per_magnetic_atom": 0}]}, "ground_state": {"method": "r²SCAN+U", "program": "dft", "energy_above_hull_meV_per_atom": 41}, "notes_on_the_results": {"notes": ["By their coarse meshes of k-points, the list's energies can be several meV off.", "The magnetic order is undecided, since the lowest states are too close to rank with confidence. One of them has a net moment of 1.0 μB per formula unit, and the values are for another. Spins are opposed in 2/3 of the Np–Np pairs at 3.92 Å.", "This is the lowest state found from seven collinear starts. The list's distances and energies, per Np, are from rougher runs with fewer k-points, on the structure relaxed from parallel spins. With the full k-points, and relaxed only where that promised a gain, this state lies 8.0 meV per Np below parallel spins. Relaxing this order promised next to no gain, so its structure is the one to which the parallel start relaxed. The list leaves out further states, from −0.7 up.", "The electrons with a U may settle in several states, and this is the lowest that a search found in this cell.", "The ground state's band edges weren't searched for again with spin–orbit coupling, so its gap with that may be too wide."]}}